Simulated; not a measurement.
{"material": "amorphous SiO₂/largely crystalline HfO₂ with an oxide layer of 50% B and 50% La", "family": "dipole layers between amorphous silica and largely crystalline hafnia", "design": {"dopant": "B", "codopant": "La", "share": 50}, "added_cations_1e14_per_cm2": {"B": 3.63, "La": 3.63}, "method": "Learned potentials made this structure. NEP89 quenched the two films, and PET-MAD relaxed them, and then, with every mass set to 25 u, melted the middle of the stack at 5000 K, held it at 3200 K for 4.5 ps, cooled it to 1400 K in 9 ps and then to 100 K, and relaxed it. r²SCAN at 500 eV (PAW, Γ point, dipole correction) then relaxed it for up to 12 steps, towards 0.12 eV/Å. Atoms tagged 0 stayed where the potentials put them, and those tagged 2 moved as one body. The undoped stacks' and crystalline oxides' values were calculated beforehand in the DFT code, with the same PAW files. A threshold shift is the vacuum step of a blank, which is the same stack with a layer of HfO₂, less this stack's.", "check_against_measurements": "This method missed its check: for six elements, differences between mean shifts were 0.32 V off, where 0.25 was allowed and predicting no change gives 0.44. That supports a large change's direction, and not its size. The other quantities are unchecked.", "limits": "There is no silicon channel, gate metal or fixed charge, and the layer was put at the interface by hand. The potentials have no explicit long-range electrostatics. PET-MAD's energies favour large dipoles more than r²SCAN's do, so it probably exaggerates differences between layers. The slab's free faces can set its gap. The melt's height is fixed by an assumed volume for each oxide, which the added thickness mostly repeats.", "note": "This is one small glass. Its step scatters from glass to glass by 0.6 to 1.2 V, depending on the layer, so only the mean of many is a prediction. A state's shares are as the DFT code divides it among the atoms, and another division would give other shares.", "zero_of_the_shifts": "The blank only adds HfO₂ to HfO₂, which should shift nothing, yet its vacuum step lies 0.26 ± 0.05 V from that of the stack with no layer, for an unknown cause. So the zero of these shifts is unsure by about that much, and those from the blank were mostly more negative than the measured ones.", "threshold_shift_of_all_cells_V": {"mean": -0.439, "standard_error": 0.071, "cells": 127, "mean_from_the_stack_with_no_layer": -0.179}, "r2SCAN": {"vacuum_step_hafnia_less_silica_eV": -1.746, "slab_gap_eV": 4.24, "highest_filled_state_shares": {"O": 0.94, "Si": 0.0, "Hf": 0.05, "B": 0.0, "La": 0.01}, "lowest_empty_state_shares": {"O": 0.39, "Si": 0.0, "Hf": 0.61, "B": 0.0, "La": 0.0}, "threshold_shift_V": -0.116, "largest_force_left_eV_per_angstrom": 0.093, "dopants": {"B": {"effective_coordination_number": 2.59, "oxygen_bond_angstrom": 1.343, "share_of_its_oxygens_on_Si": 0.27, "share_of_its_oxygens_on_Hf": 0.55}, "La": {"effective_coordination_number": 5.53, "oxygen_bond_angstrom": 2.419, "share_of_its_oxygens_on_Si": 0.4, "share_of_its_oxygens_on_Hf": 0.55}}, "Si_O_Si_bridges": 44, "oxygens_on_one_Si": 8, "O_O_bonds": 0}, "structure_from_the_learned_potentials": {"cell_angstrom": [10.5, 10.5, 29.0], "elements": "O O O O Si O Si O O O O O Si O O Si Si Si O Si Si O O O Si O Si O O Si O O O Si O O O O O Si Si O O Si O O O O O Si Si O O O O O O Si Si O Si O O O Si Si O O Si O O Si O Hf Hf O O O O O O O O O O O O Hf O O Hf Hf O O O Hf Hf O O Hf O Hf Hf O Hf Hf Hf Hf O O Hf O Hf O O O O O O O O O O Hf O O O O Hf Hf Hf Hf O O O O Hf O Hf O O Hf O O O O O B O O B La O B O O La O O La O O B La", "tags": "01001111001000010100011011110001001000001110110010001011111100011010110121211222221112211222122211121112112111222212111121112122211212222221211111111111111111111111", "positions_angstrom": [[7.958, 3.794, 7.606], [6.307, 8.571, 9.908], [5.118, 6.359, 5.306], [9.864, 5.05, 6.055], [2.888, 9.706, 9.521], [0.725, 2.813, 9.703], [3.164, 3.939, 11.187], [6.094, 10.1, 12.084], [9.252, 0.925, 7.757], [0.346, 1.408, 5.624], [4.835, 2.037, 18.049], [6.62, 9.999, 7.62], [1.799, 3.466, 8.568], [5.679, 4.941, 7.394], [5.818, 0.955, 5.447], [0.132, 7.659, 12.154], [1.825, 1.175, 6.302], [5.963, 8.74, 12.947], [1.164, 7.209, 6.513], [4.845, 2.131, 5.997], [5.746, 4.946, 5.762], [6.46, 3.635, 9.678], [6.585, 2.13, 11.792], [1.703, 10.051, 6.307], [0.864, 1.372, 10.446], [3.108, 8.841, 10.874], [6.626, 7.122, 10.517], [7.149, 4.688, 12.157], [5.318, 7.782, 7.635], [0.31, 5.913, 7.087], [3.46, 8.271, 5.961], [2.389, 2.76, 11.902], [8.858, 8.914, 8.786], [5.643, 9.071, 8.569], [5.414, 6.15, 10.03], [2.117, 8.838, 8.386], [7.311, 4.863, 5.297], [4.976, 3.59, 5.245], [1.847, 2.175, 7.59], [2.095, 8.552, 6.787], [9.352, 7.465, 9.364], [10.329, 9.189, 12.55], [7.704, 0.485, 10.037], [9.296, 1.217, 6.128], [2.791, 1.139, 16.139], [3.064, 3.821, 9.534], [4.357, 10.012, 8.887], [9.771, 6.56, 8.112], [8.077, 6.684, 10.036], [6.4, 3.652, 8.078], [5.002, 7.804, 6.035], [8.697, 2.614, 5.552], [10.493, 7.549, 10.532], [8.28, 0.032, 5.578], [10.274, 0.267, 9.943], [8.421, 0.462, 12.629], [4.712, 3.942, 11.599], [8.955, 0.025, 9.073], [7.207, 0.68, 11.577], [3.233, 6.453, 8.794], [6.719, 10.214, 5.982], [3.318, 1.574, 5.724], [5.481, 2.404, 7.508], [2.485, 10.218, 13.18], [9.988, 0.22, 12.925], [8.514, 4.124, 6.109], [2.244, 0.608, 10.016], [6.064, 8.851, 5.358], [6.275, 3.653, 11.304], [6.545, 7.412, 12.105], [1.253, 4.799, 7.819], [2.978, 8.906, 12.484], [6.297, 2.4, 21.931], [6.24, 0.447, 18.193], [7.762, 2.398, 23.324], [9.683, 5.826, 17.827], [2.018, 4.736, 16.632], [1.044, 5.901, 21.934], [1.045, 9.405, 21.931], [1.047, 2.404, 21.94], [9.02, 9.414, 21.733], [3.808, 7.654, 23.69], [7.182, 9.136, 17.71], [4.694, 9.381, 17.958], [10.191, 0.654, 20.036], [6.614, 4.146, 23.753], [3.771, 9.415, 21.734], [8.838, 9.398, 19.501], [8.826, 7.162, 15.943], [3.807, 4.152, 23.7], [5.184, 7.649, 22.224], [7.767, 5.898, 23.322], [3.728, 3.334, 14.752], [1.37, 7.653, 23.743], [9.023, 2.402, 21.741], [5.178, 0.651, 22.223], [3.785, 5.19, 15.751], [2.575, 0.769, 19.437], [7.688, 0.54, 19.642], [10.428, 0.654, 22.226], [5.038, 0.56, 20.088], [5.692, 7.474, 17.48], [3.653, 9.465, 19.637], [6.62, 7.649, 23.749], [3.774, 2.369, 19.692], [4.558, 2.014, 16.062], [7.767, 9.402, 23.32], [8.978, 2.33, 19.513], [8.313, 4.849, 16.137], [2.5, 3.867, 19.253], [2.517, 5.901, 23.32], [6.294, 9.4, 21.934], [2.515, 2.402, 23.328], [9.054, 4.153, 23.697], [4.112, 6.168, 17.748], [1.363, 0.651, 23.752], [1.673, 6.309, 19.2], [2.982, 5.963, 14.053], [1.868, 8.677, 19.021], [4.89, 4.165, 20.097], [9.054, 0.65, 23.698], [10.4, 7.679, 19.974], [10.194, 4.273, 20.077], [8.59, 5.943, 19.66], [6.611, 0.651, 23.749], [7.85, 7.73, 19.95], [3.805, 0.654, 23.696], [1.366, 4.155, 23.755], [10.432, 7.654, 22.221], [7.033, 4.067, 17.526], [3.66, 5.72, 19.62], [10.431, 4.15, 22.229], [7.68, 2.169, 17.8], [9.021, 5.904, 21.737], [9.059, 7.655, 23.69], [3.774, 5.898, 21.737], [2.516, 9.405, 23.318], [3.772, 2.406, 21.742], [5.179, 4.147, 22.228], [7.734, 4.069, 19.493], [6.295, 5.897, 21.938], [0.853, 4.474, 18.24], [4.58, 7.58, 20.011], [5.463, 6.678, 15.705], [10.258, 0.502, 14.492], [2.556, 5.411, 11.716], [6.95, 6.059, 18.186], [8.947, 6.018, 16.624], [1.84, 7.524, 12.625], [9.766, 6.635, 12.982], [4.315, 6.295, 9.324], [7.704, 6.096, 13.905], [6.93, 8.619, 14.214], [1.143, 7.574, 19.365], [5.367, 3.965, 16.483], [10.442, 2.664, 18.04], [1.054, 0.551, 17.76], [0.366, 1.308, 12.051], [4.383, 8.401, 13.128], [1.965, 1.848, 13.932], [9.76, 9.659, 17.699], [6.09, 0.73, 16.1], [2.518, 6.162, 12.835], [8.393, 9.611, 15.747]]}, "structure_after_r2SCAN": {"cell_angstrom": [10.5, 10.5, 29.0], "elements": "O O O O Si O Si O O O O O Si O O Si Si Si O Si Si O O O Si O Si O O Si O O O Si O O O O O Si Si O O Si O O O O O Si Si O O O O O O Si Si O Si O O O Si Si O O Si O O Si O Hf Hf O O O O O O O O O O O O Hf O O Hf Hf O O O Hf Hf O O Hf O Hf Hf O Hf Hf Hf Hf O O Hf O Hf O O O O O O O O O O Hf O O O O Hf Hf Hf Hf O O O O Hf O Hf O O Hf O O O O O B O O B La O B O O La O O La O O B La", "tags": "01001111001000010100011011110001001000001110110010001011111100011010110121211222221112211222122211121112112111222212111121112122211212222221211111111111111111111111", "positions_angstrom": [[7.958, 3.794, 7.606], [6.296, 8.53, 9.896], [5.118, 6.359, 5.306], [9.864, 5.05, 6.055], [2.901, 9.688, 9.525], [0.736, 2.82, 9.7], [3.194, 3.906, 11.112], [6.21, 9.9, 12.106], [9.252, 0.925, 7.757], [0.346, 1.408, 5.624], [5.229, 1.558, 17.594], [6.62, 9.999, 7.62], [1.799, 3.466, 8.568], [5.679, 4.941, 7.394], [5.818, 0.955, 5.447], [0.199, 7.598, 12.101], [1.825, 1.175, 6.302], [5.991, 8.52, 12.916], [1.164, 7.209, 6.513], [4.845, 2.131, 5.997], [5.746, 4.946, 5.762], [6.464, 3.51, 9.657], [6.427, 1.924, 11.767], [1.703, 10.051, 6.307], [0.919, 1.381, 10.444], [3.156, 8.803, 10.862], [6.594, 7.048, 10.424], [7.258, 4.399, 12.067], [5.318, 7.782, 7.635], [0.31, 5.913, 7.087], [3.46, 8.271, 5.961], [2.402, 2.721, 11.804], [8.858, 8.914, 8.786], [5.643, 9.071, 8.569], [5.439, 6.069, 9.837], [2.117, 8.838, 8.386], [7.311, 4.863, 5.297], [4.976, 3.59, 5.245], [1.847, 2.175, 7.59], [2.095, 8.552, 6.787], [9.364, 7.47, 9.358], [10.314, 9.104, 12.568], [7.752, 0.435, 10.061], [9.296, 1.217, 6.128], [3.145, 0.862, 15.794], [3.111, 3.786, 9.469], [4.357, 10.012, 8.887], [9.771, 6.56, 8.112], [8.097, 6.682, 10.04], [6.4, 3.652, 8.078], [5.002, 7.804, 6.035], [8.697, 2.614, 5.552], [10.542, 7.574, 10.481], [8.28, 0.032, 5.578], [10.331, 0.269, 9.922], [8.485, 0.44, 12.637], [4.735, 3.94, 11.548], [8.996, 0.02, 9.078], [7.235, 0.555, 11.597], [3.245, 6.416, 8.636], [6.719, 10.214, 5.982], [3.318, 1.574, 5.724], [5.481, 2.404, 7.508], [2.443, 10.17, 13.12], [10.067, 0.18, 12.887], [8.514, 4.124, 6.109], [2.284, 0.599, 10.015], [6.064, 8.851, 5.358], [6.255, 3.468, 11.265], [6.388, 7.174, 12.017], [1.253, 4.799, 7.819], [3.01, 8.869, 12.473], [6.712, 1.845, 21.446], [6.614, -0.02, 17.789], [8.177, 1.843, 22.838], [10.056, 5.29, 17.396], [2.333, 4.129, 16.124], [1.459, 5.346, 21.449], [1.46, 8.85, 21.446], [1.462, 1.849, 21.455], [9.435, 8.859, 21.248], [4.223, 7.099, 23.205], [7.543, 8.659, 17.412], [5.038, 8.87, 17.478], [10.59, 0.106, 19.558], [7.03, 3.591, 23.268], [4.186, 8.86, 21.249], [9.173, 8.862, 19.052], [9.033, 6.719, 15.697], [4.222, 3.597, 23.215], [5.599, 7.094, 21.739], [8.182, 5.342, 22.837], [4.128, 2.961, 14.305], [1.785, 7.098, 23.258], [9.438, 1.846, 21.256], [5.593, 0.096, 21.738], [4.119, 4.754, 15.346], [2.962, 0.217, 18.954], [8.07, 0.051, 19.245], [10.844, 0.098, 21.74], [5.416, 0.022, 19.612], [6.049, 6.984, 17.121], [4.019, 8.923, 19.158], [7.035, 7.093, 23.264], [4.126, 1.832, 19.208], [4.965, 1.571, 15.59], [8.182, 8.847, 22.834], [9.381, 1.787, 19.047], [8.619, 4.369, 15.747], [2.878, 3.34, 18.77], [2.932, 5.346, 22.834], [6.709, 8.845, 21.449], [2.93, 1.847, 22.843], [9.469, 3.597, 23.212], [4.435, 5.666, 17.295], [1.778, 0.096, 23.267], [2.04, 5.758, 18.718], [3.156, 5.794, 13.87], [2.244, 8.124, 18.538], [5.278, 3.618, 19.604], [9.469, 0.095, 23.213], [10.775, 7.131, 19.496], [10.604, 3.697, 19.608], [8.963, 5.418, 19.217], [7.026, 0.096, 23.264], [8.215, 7.184, 19.548], [4.22, 0.098, 23.211], [1.781, 3.6, 23.27], [10.847, 7.098, 21.736], [7.375, 3.539, 17.137], [4.023, 5.159, 19.155], [10.846, 3.595, 21.744], [8.064, 1.638, 17.366], [9.436, 5.348, 21.252], [9.474, 7.1, 23.205], [4.189, 5.343, 21.252], [2.931, 8.85, 22.833], [4.187, 1.85, 21.257], [5.594, 3.592, 21.743], [8.135, 3.523, 19.072], [6.71, 5.341, 21.453], [1.203, 3.921, 17.774], [4.994, 7.033, 19.494], [5.815, 6.194, 15.325], [10.385, 0.403, 14.455], [2.552, 5.382, 11.57], [7.286, 5.52, 17.8], [9.246, 5.528, 16.256], [1.902, 7.46, 12.599], [9.878, 6.514, 12.874], [4.344, 6.239, 9.126], [7.795, 5.814, 13.714], [7.033, 8.3, 14.103], [1.512, 7.022, 18.876], [5.711, 3.494, 16.089], [10.833, 2.109, 17.55], [1.414, -0.032, 17.29], [0.414, 1.286, 12.037], [4.392, 8.37, 13.171], [2.037, 1.891, 13.902], [10.121, 9.104, 17.272], [6.467, 0.251, 15.687], [2.594, 6.091, 12.714], [8.71, 9.22, 15.392]]}, "run_times": ["melt and quench of 2 cells with the learned potential PET-MAD, 64 runs (164 atoms): 2,577 to 6,967 s each on 4 vCPUs (AMD EPYC, Intel Xeon).", "r²SCAN relaxation, 128 runs (164 atoms): 108 to 1,309 s each on 16 vCPUs (AMD EPYC, Intel Xeon).", "HSE06 single point, 4 runs (164 atoms): 462 to 639 s each on 16 vCPUs (AMD EPYC)."]}